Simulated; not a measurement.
{"subject": "InGaZnO₄ with P on 11.1% of the In sites (1.4×10²¹ cm⁻³)", "series": ["Dopants on 11.1% of the In sites of InGaZnO₄ (1.4×10²¹ cm⁻³)", "P on In in InGaZnO₄"], "host": {"name": "InGaZnO₄", "space_group": "R3m", "conventional_vectors_ang": {"a": [-1.655, 2.867, 0.0], "b": [3.311, 0.0, 0.0], "c": [0.0, 0.0, -25.765]}, "about": "Its lattice was relaxed beforehand in our DFT code, with r²SCAN. It's a crystal with its Ga and Zn in separate layers. Real IGZO has those mixed, and in transistors is mostly amorphous.", "conduction_edge_at": "Γ", "valence_edge_at": "0.33 of the way from Γ to Z"}, "cell": {"about": "One neutral dopant in a periodic cell with the undoped lattice, so the dopants form an ordered array, all of them substitutional, with no pairs, clusters or compensating defects. It doesn't show whether so much can be dissolved, or how much of it would be active in a real sample. In particular, one neutral dopant can't form a negative DX centre by taking another's electron.", "formula": "Zn9In8Ga9O36P", "nearest_dopants_apart_ang": 9.9, "vectors_ang": [[-4.966, 8.601, 0.0], [9.932, 0.0, 0.0], [4.966, -0.956, -8.588]]}, "structure": {"method": "r²SCAN in VASP 6.6.1 (our patched build), on a k-mesh of 3×3×3, through Γ, with our own optimiser. PBEsol first relaxed 6 starts with no symmetry in a cell of 63 atoms: the dopant on its site, with its neighbours moved out or in, with a bond broken in either of two ways, and shaken. r²SCAN then relaxed the lowest few there, each with the symmetry that it nearly had, and the best once more with no symmetry and a bond stretched. That search was repeated in a cell of 28 atoms, where free electrons cost more, and its best form, if new, was tried too. A form with less symmetry is taken only if it's lower by about 0.03 eV. In r²SCAN, a dopant whose valence differs from the replaced atom's began with a moment, and unless one is given lost it, or was lower without it. A hybrid's own relaxation, which wasn't run, might trap a carrier that this leaves free.", "known_error": "The search can miss a lower form for a dopant with two or more spare electrons. ", "site": "In site, beside 6 O", "point_group": "m", "dopant's_move_ang": 0.49, "bonds_ang": ["O 1.691", "O 1.691", "O 1.693", "O 2.728", "O 2.728", "O 2.883"], "the_replaced_atom's_bonds_ang": ["O 2.185", "O 2.185", "O 2.185", "O 2.191", "O 2.191", "O 2.191"], "atoms_near_the_dopant_ang": ["P 0.000 0.000 0.000", "O 1.345 0.588 0.839", "O -1.345 0.588 0.839", "O 0.000 1.279 -1.109", "O 1.855 -1.468 -1.357", "O -1.855 -1.468 -1.357", "O 0.000 -2.707 0.992", "In -1.680 2.523 -0.255", "In 1.680 2.523 -0.255", "O 0.000 -0.475 -3.276", "In 3.307 -0.462 -0.254", "In -3.307 -0.462 -0.254", "Zn 1.624 0.525 2.894", "Zn -1.624 0.525 2.894", "O 0.000 -0.487 3.376", "O 0.000 3.415 0.810", "Ga 0.000 1.396 -3.307", "In 1.609 -3.231 -0.207", "In -1.609 -3.231 -0.207", "Zn 0.000 -2.408 2.855", "O 3.284 1.450 -1.253", "O -3.284 1.450 -1.253", "Ga 1.677 -1.414 -3.224", "Ga -1.677 -1.414 -3.224", "O 3.310 -2.313 0.880", "O -3.310 -2.313 0.880"], "other_forms": [{"energy_over_it_eV": 0.01, "site": "In site, beside 6 O", "point_group": "1", "keeps_the_site's_symmetry": false, "dopant's_move_ang": 0.47, "bonds_ang": ["O 1.688", "O 1.689", "O 1.700", "O 2.735", "O 2.736", "O 2.828"]}, {"energy_over_it_eV": 0.22, "site": "In site, beside 6 O", "point_group": "m", "dopant's_move_ang": 0.32, "bonds_ang": ["O 1.704", "O 1.708", "O 1.708", "O 2.626", "O 2.626", "O 2.635"]}, {"energy_over_it_eV": 0.96, "site": "In site, beside 6 O", "point_group": "m", "dopant's_move_ang": 0.02, "bonds_ang": ["O 1.782", "O 1.782", "O 1.782", "O 1.782", "O 1.785", "O 1.813"]}], "notes": ["This cell's shape keeps only a mirror of the crystal's symmetry.", "Another site or form lies close, and the other methods might prefer it."]}, "lattice_strain": {"method": "r²SCAN in VASP 6.6.1 (our patched build): the doped cell's stress, less the undoped cell's and corrected for the plane waves' cutoff and the forces left on its atoms, over the host's stiffness. This is the strain that would free the cell, to first order, averaged over the dopant's orientations. It includes the free carriers' own effect. The bands below are at the undoped lattice, and the gap's further change is the undoped host's under this strain, in r²SCAN.", "known_error": "Against measured lattices, for 17 dopants in Si, Ge, diamond, GaAs, GaSb and two oxides, the median error in the strain over the dopants' density was 0.25 Å³, or 9%, with every sign right, which passed our check. In those oxides, Nb's in SrTiO₃ was 1% too large, and Sn's in In₂O₃ 37% too small. It has no layered host.", "mean_linear_strain_percent": 0.14, "by_axis_percent": {"across c": 0.1, "along c": 0.218}, "linear_strain_over_the_dopants'_density_ang3": 1.02, "gap's_further_change_eV": -0.018}, "bands": {"method": "Each method is a self-consistent run in VASP 6.6.1 (our patched build) on the structure above, with a Gaussian smearing of 0.08 eV and no spin–orbit coupling. Our own script unfolds its orbitals by projecting them on the host's Bloch states. A doped cell's band edge is where most of the weight of the host's edge state has gone, so the dopant's own states may lie in the gap beyond it. Where the dopant splits degenerate states, an edge or valley is the mean of those that fold onto one k-point of the cell. Changes are from the same cell with no dopant, and an edge's own shift is against the mean potential at the cores of the host's atoms beyond the dopant's neighbours. A share on an atom is that of the weight within all the atoms' spheres. Carriers count as free where over half of their orbital (or 35%, if that gives a whole number of them) lies on the host's few states nearest the edge, or nearly all on its nearest dozen, and the edge itself holds some. Two filled orbitals that share one such state evenly count as one. The plane waves reach 430 eV, with the PAW files Ga_d_GW, In_d_GW, O_GW, P_GW and Zn_GW. Levels are from the doped cell's valence edge, and their ranges are over the k-points that were run. The dopant's own are the states with over a quarter of their weight on it, within the energies that were looked at. For these levels, an edge that isn't well defined is taken as the undoped cell's, aligned by the potential at the cores, or, in a cell with no free carriers or partly filled band, as its lowest empty level, if that is higher.", "known_error": "Which of a dopant's carriers are bound, and its own levels, weren't checked against measurements, and one dopant in a cell can't be a mixture of charge states. Mo on 6.25% of In₂O₃'s In sites has no free electrons here in HSE06, though measured Mo-doped films have 2 to 5×10²⁰ cm⁻³. In our tests on F in ZnO and Al in Si, a cutoff of 620 eV with finer grids moved the meta-GGAs' change of gap, Fermi level and mass by at most 1%. For Al in 54 atoms of Si, a finer k-mesh moved HSE06's by 3%, 1% and under 1%. The array's shape matters. For 147 dopants in two shapes of cell, scaled to one concentration, r²SCAN's change of gap differed by a median of 0.012 eV (28% of it), and for one in ten by over 0.04 eV, or more than its own size. ", "HSE06, a screened hybrid": {"k_mesh": "2×2×2, shifted off Γ", "spin": "It was run without spin.", "outcome": "It gives no free carriers.", "undoped_gap_eV": 2.995, "conduction_edge": {"note": "It isn't well defined, since the dopant spreads its weight over levels that lie well apart.", "split_between": [{"shift_eV": -1.627, "weight_percent": 23}, {"shift_eV": 0.353, "weight_percent": 73}]}, "valence_edge": {"note": "It isn't well defined, since the dopant spreads its weight over levels that lie well apart.", "split_between": [{"shift_eV": -0.105, "weight_percent": 22}, {"shift_eV": 0.007, "weight_percent": 19}, {"shift_eV": 0.051, "weight_percent": 35}, {"shift_eV": 0.118, "weight_percent": 15}]}, "gap_between_the_cell's_filled_and_empty_bands_at_the_k_points_run_eV": 1.733, "conduction_band_at_the_level_that_one_electron_for_each_dopant_would_reach": {"slope_over_the_undoped_band's": 0.92, "with_only_the_seven_nearest_put_down_to_the_array": 0.91, "with_the_array's_own_slowing": 0.87, "weight_kept_percent": 86, "on_the_dopant_percent": 1.8, "mostly_in_its_shell": "p", "on_the_replaced_atom_when_undoped_percent": 2.9}, "impurity_bands_in_the_gap": [{"mean_eV": 0.08, "range_eV": [0.05, 0.13], "filled_percent": 100, "on_the_dopant_percent": 1, "on_its_neighbours_percent": 45, "can_hold_electrons": 2}, {"mean_eV": 1.57, "range_eV": [1.37, 1.61], "filled_percent": 100, "on_the_dopant_percent": 36, "on_its_neighbours_percent": 50, "can_hold_electrons": 2}], "dopant's_own_levels": [{"shell": "s", "lies": "in the gap", "mean_eV": 1.57, "range_eV": [1.55, 1.6], "filled_percent": 100, "on_the_dopant_percent": 36}], "energies_looked_at_eV": [-1.1, 6.8]}, "r²SCAN, a meta-GGA": {"k_mesh": "5×5×5, through Γ", "spin": "It was run without spin.", "outcome": "It gives no free carriers.", "undoped_gap_eV": 1.749, "conduction_edge": {"note": "It isn't well defined, since the dopant spreads its weight over levels that lie well apart.", "split_between": [{"shift_eV": -0.871, "weight_percent": 38}, {"shift_eV": 0.437, "weight_percent": 58}]}, "valence_edge": {"shift_eV": 0.043, "weight_kept_percent": 77, "on_the_dopant_percent": 0.2, "split_between": [{"shift_eV": -0.053, "weight_percent": 12}, {"shift_eV": 0.025, "weight_percent": 45}, {"shift_eV": 0.069, "weight_percent": 31}]}, "gap_between_the_cell's_filled_and_empty_bands_at_the_k_points_run_eV": 0.963, "conduction_band_at_the_level_that_one_electron_for_each_dopant_would_reach": {"slope_over_the_undoped_band's": 0.92, "with_only_the_seven_nearest_put_down_to_the_array": 0.9, "with_the_array's_own_slowing": 0.85, "weight_kept_percent": 85, "on_the_dopant_percent": 2.1, "mostly_in_its_shell": "p", "on_the_replaced_atom_when_undoped_percent": 3.0}, "impurity_bands_in_the_gap": [{"mean_eV": 1.12, "range_eV": [0.83, 1.18], "filled_percent": 100, "on_the_dopant_percent": 32, "on_its_neighbours_percent": 51, "can_hold_electrons": 2}], "dopant's_own_levels": [{"shell": "s", "lies": "in the gap", "mean_eV": 1.12, "range_eV": [0.83, 1.18], "filled_percent": 100, "on_the_dopant_percent": 32}], "energies_looked_at_eV": [-1.2, 5.6]}, "TASK, a meta-GGA made for band gaps": {"k_mesh": "5×5×5, through Γ", "spin": "It was run without spin.", "outcome": "It gives no free carriers.", "undoped_gap_eV": 2.672, "conduction_edge": {"note": "It isn't well defined, since the dopant spreads its weight over levels that lie well apart.", "split_between": [{"shift_eV": -1.515, "weight_percent": 22}, {"shift_eV": 0.312, "weight_percent": 75}]}, "valence_edge": {"shift_eV": 0.05, "weight_kept_percent": 74, "on_the_dopant_percent": 0.2, "split_between": [{"shift_eV": -0.03, "weight_percent": 14}, {"shift_eV": 0.029, "weight_percent": 45}, {"shift_eV": 0.082, "weight_percent": 28}]}, "gap_between_the_cell's_filled_and_empty_bands_at_the_k_points_run_eV": 1.616, "conduction_band_at_the_level_that_one_electron_for_each_dopant_would_reach": {"slope_over_the_undoped_band's": 0.93, "with_only_the_seven_nearest_put_down_to_the_array": 0.92, "with_the_array's_own_slowing": 0.87, "weight_kept_percent": 87, "on_the_dopant_percent": 1.6, "mostly_in_its_shell": "p", "on_the_replaced_atom_when_undoped_percent": 2.8}, "impurity_bands_in_the_gap": [{"mean_eV": 1.27, "range_eV": [1.11, 1.32], "filled_percent": 100, "on_the_dopant_percent": 35, "on_its_neighbours_percent": 52, "can_hold_electrons": 2}], "dopant's_own_levels": [{"shell": "s", "lies": "in the gap", "mean_eV": 1.27, "range_eV": [1.11, 1.32], "filled_percent": 100, "on_the_dopant_percent": 35}], "energies_looked_at_eV": [-1.2, 6.4]}, "LAK, a meta-GGA made for gaps and bonding": {"k_mesh": "5×5×5, through Γ", "spin": "It was run without spin.", "outcome": "It gives no free carriers.", "undoped_gap_eV": 1.981, "conduction_edge": {"note": "It isn't well defined, since the dopant spreads its weight over levels that lie well apart.", "split_between": [{"shift_eV": -1.061, "weight_percent": 32}, {"shift_eV": 0.375, "weight_percent": 65}]}, "valence_edge": {"shift_eV": 0.045, "weight_kept_percent": 74, "on_the_dopant_percent": 0.2, "split_between": [{"shift_eV": -0.047, "weight_percent": 14}, {"shift_eV": 0.025, "weight_percent": 45}, {"shift_eV": 0.077, "weight_percent": 29}]}, "gap_between_the_cell's_filled_and_empty_bands_at_the_k_points_run_eV": 1.144, "conduction_band_at_the_level_that_one_electron_for_each_dopant_would_reach": {"slope_over_the_undoped_band's": 0.92, "with_only_the_seven_nearest_put_down_to_the_array": 0.91, "with_the_array's_own_slowing": 0.86, "weight_kept_percent": 85, "on_the_dopant_percent": 2.0, "mostly_in_its_shell": "p", "on_the_replaced_atom_when_undoped_percent": 2.9}, "impurity_bands_in_the_gap": [{"mean_eV": 1.11, "range_eV": [0.87, 1.17], "filled_percent": 100, "on_the_dopant_percent": 32, "on_its_neighbours_percent": 52, "can_hold_electrons": 2}], "dopant's_own_levels": [{"shell": "s", "lies": "in the gap", "mean_eV": 1.11, "range_eV": [0.87, 1.17], "filled_percent": 100, "on_the_dopant_percent": 32}], "energies_looked_at_eV": [-1.2, 5.8]}, "agreement": "The methods agree on the number of free carriers."}, "repeat_in_a_second_code": {"method": "This case was drawn to be run in PBEsol in both VASP and Quantum ESPRESSO 7.5 (PseudoDojo's norm-conserving potentials, at 90 Ry), on the same structure and k-points. That tests the programs and potentials, and not the functional or our unfolding, since both take VASP's weights. Nor are these strains predictions, as the atoms aren't at rest in PBEsol.", "conduction_band's_slope_over_the_undoped_one's": {"VASP": 0.906, "Quantum ESPRESSO": 0.907, "difference_percent": 0}, "linear_strain_over_the_dopants'_density_ang3": {"VASP": 1.02, "Quantum ESPRESSO": 0.91, "difference_percent": -11}}, "run_times": ["PBEsol bands of the doped cell in Quantum ESPRESSO (63 atoms): 997 s on 32 vCPUs (Intel Xeon).", "PBEsol bands of the undoped cell in Quantum ESPRESSO (63 atoms): 1,118 s on 32 vCPUs (AMD EPYC)."]}